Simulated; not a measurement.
{"formula": "K3Sr2US6", "space_group": "C2/m", "property": "relaxed structure and formation energy", "method": {"name": "r²SCAN+rVV10", "program": "dft", "known_error": "On compounds of Pa to Cm in our tests, with or without rVV10, it missed over 50 measured formation enthalpies by 0.07 to 0.08 eV per atom and 147 volumes by 2.2% on average. Its competing phases and elements may have used any of our builds. Put on one zero, their energies agreed within 0.13 meV per atom in nine of ten, but about one magnetic run in fifty ended in another state."}, "notes": ["A learned potential took the relaxation's first steps, and DFT finished it. No distortion of lower symmetry was looked for, except any that an order of spins or orbitals brings, so the crystal may be unstable against one.", "The values with spin–orbit coupling rest on a further run, with no atom moved and the spins started along c. All the others leave it out. With Pa to Cm we haven't tested the coupling's effect on the formation energy against measurement, and it can differ much between functionals and between programs.", "The hull is built from a list of measured and predicted phases of these elements, in the same method. Most of those were relaxed by a learned potential and then loosely by DFT, which in a few left the potential's cell as it was.", "In our tests the cohesive energies of Th to Cm missed by up to 1 eV per atom.", "A label such as K1 counts that element's sites, in the structure's order.", "The formation energy is relative to bcc K, fcc Sr (ferromagnetic in r²SCAN+rVV10, unlike the real metal; the moments lower that metal by about 8 meV per Sr atom), α-U and orthorhombic S₈.", "Our list of phases has no other structure of this formula, so none was compared.", "A partly filled 5f shell has several states in r²SCAN, and a calculation can end in one that is up to 0.1 eV per atom above the lowest, with another gap and another ranking of the magnetic orders.", "The moments on uranium are the spins alone, without the orbital moment, which opposes the spin and is usually as large or larger. The real moments on uranium, and their order, may be quite different, or they may vanish.", "Uranium has no stable isotope, so this crystal is radioactive.", "With spin–orbit coupling a gap in r²SCAN+rVV10 is usually too narrow, so it needn't be nearer the real one than the gap without.", "r²SCAN+rVV10 can choose the wrong magnetic order, or give one to a crystal that really has none."], "caution": "Some of these results are doubtful; see the notes after them.", "structure": {"cell": {"a": 7.298, "b": 12.623, "c": 7.625, "beta": 108.71}, "sites": [["K", "2a", 0, 0, 0], ["K", "4g", 0, 0.328, 0], ["Sr", "4h", 0, 0.1663, 0.5], ["U", "2d", 0, 0.5, 0.5], ["S", "4i", 0.2716, 0, 0.7088], ["S", "8j", 0.2201, 0.3499, 0.7093]], "relaxed_in": "r²SCAN+rVV10", "before_relaxation": {"source": "a calculated one from the Alexandria database", "space_group": "C2/m", "cell": {"a": 7.364, "b": 12.747, "c": 7.744, "beta": 108.67}, "sites": [["K", "2a", 0, 0, 0], ["K", "4g", 0, 0.3304, 0], ["Sr", "4h", 0, 0.1665, 0.5], ["U", "2d", 0, 0.5, 0.5], ["S", "4i", 0.2716, 0, 0.7046], ["S", "8j", 0.2183, 0.3507, 0.7066]]}}, "values": {"formation_energy_eV_per_atom": -1.948, "energy_above_hull_meV_per_atom": 0, "cohesive_energy_eV_per_atom": 4.54, "band_gap_eV": 1.47, "gap_is_direct": true, "least_direct_gap_eV": 1.47, "density_g_per_cm3": 3.61, "volume_Å3_per_atom": 27.72, "magnetic_order": "ferromagnetic", "kind_of_order_is_decided_in_this_method": false, "net_moment_μB_per_formula_unit": 1.0, "formation_energy_with_spin_orbit_eV_per_atom": -1.957, "band_gap_with_spin_orbit_eV": 1.23, "dimensions_of_bonding": 3, "is_polar": false, "nearest_neighbours_Å": {"U–S": 2.65, "Sr–S": 2.97, "K–S": 3.13}, "neighbours": {"K1": "6 S (4 at 3.13 and 2 at 3.42 Å) [KS₆ octahedron, angles 75 to 105°]", "K2": "6 S (2 at 3.14, 2 at 3.17 and 2 at 3.35 Å) [KS₆ octahedron, angles 74 to 101°]", "Sr": "6 S (4 at 2.97 and 2 at 2.98 Å) [SrS₆ octahedron, angles 78 to 97°]", "U": "6 S (2 at 2.65 and 4 at 2.66 Å) [US₆ octahedron]", "S1": "1 U at 2.65 Å, 2 Sr at 2.97 Å and 3 K (2 at 3.17 and 1 at 3.42 Å)", "S2": "1 U at 2.66 Å, 2 Sr at 2.97 and 2.98 Å and 3 K (1 at 3.13, 1 at 3.14 and 1 at 3.35 Å)"}, "lowest_mixture_of_other_formulas": [{"formula": "K3US4", "space_group": "P2/c", "share_of_atoms": 0.667, "formation_energy_eV_per_atom": -1.636, "structure_is_from": "Alexandria"}, {"formula": "SrS", "space_group": "Fm-3m", "share_of_atoms": 0.333, "formation_energy_eV_per_atom": -2.489, "structure_is_from": "the Materials Project"}], "energy_above_that_mixture_meV_per_atom": -28}, "notes_on_the_results": {"notes": ["Another state ties with parallel spins, which are shown by convention.", "Through its 6 S, Sr shares edges with 3 Sr and 3 U. Through its 6 S, U shares edges with 6 Sr. That count leaves out K.", "The relaxed crystal is itself among the listed phases, one from Alexandria.", "The magnetic order is undecided, since the lowest states are too close to rank with confidence. The spins lie 7.3 Å or more apart and hardly couple, so they would be paramagnetic at all but the lowest temperatures.", "The band gap is direct, at the zone-boundary point k = (0, 0, 0.5). Both edges of the gap belong to the majority spin. The valence bands are as high at Γ, to within 0.01 eV. The conduction bands are as low at the zone-boundary point k = (0.5, 0.5, 0), to within 0.01 eV. r²SCAN puts the filled 5f levels of uranium too high and the empty ones too low, so the real gap may be much wider than r²SCAN's. Here k is in the reciprocal axes of the conventional cell."]}, "run_times": {"relaxation_and_ground_state": ["The learned potential PET-OMat, first guess at the structure, which DFT may not use (12 atoms): 9 s on 4 vCPUs (AMD EPYC).", "r²SCAN+rVV10 single point, 7 runs (12 atoms): from 13 s (30 k-points, light settings) to 28 s (30 k-points, spin-polarised) on 4 vCPUs (Intel Xeon), summing to 2.5 min.", "r²SCAN+rVV10 single point, 8 runs (spin-polarised): from 6 s (24 atoms, 21 k-points, light settings) to 40 s (24 atoms, 60 k-points) on 16 vCPUs, summing to 2.0 min.", "r²SCAN+rVV10 relaxation (12 atoms, 30 k-points, spin-polarised, 6 steps): 90 s on 16 vCPUs (Intel Xeon).", "r²SCAN+rVV10 single point with band energies, 4 runs (12 atoms, spin-polarised): from 7 s (3×3×3 k-mesh, bands at 14 k-points) to 28 s (120 k-points, bands at 50 k-points) on 16 vCPUs, summing to 59 s.", "r²SCAN+rVV10+SOC single point with band energies, 2 runs (12 atoms, 3×3×3 k-mesh): 11 s (bands at 14 k-points) and 11 s (with a search for the band edges over many further k-points) on 16 vCPUs (AMD EPYC).", "Together these used 88 vCPU-minutes."]}}